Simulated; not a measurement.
{"material": "amorphous SiO₂/largely crystalline HfO₂ with an oxide layer of 50% B and 50% Sc, at 10.9×10¹⁴ cations/cm²", "family": "thinner and thicker dipole layers between amorphous silica and largely crystalline hafnia", "design": {"dopant": "Sc", "codopant": "B", "share": 50, "cations": 12}, "added_cations_1e14_per_cm2": {"B": 5.44, "Sc": 5.44}, "method": "Learned potentials made this structure. NEP89 quenched the two films, and PET-MAD relaxed them, and then, with every mass set to 25 u, melted the middle of the stack at 5000 K, held it at 3200 K for 4.5 ps, cooled it to 1400 K in 9 ps and then to 100 K, and relaxed it. r²SCAN at 500 eV (PAW, Γ point, dipole correction) then relaxed it for up to 12 steps, towards 0.12 eV/Å. Atoms tagged 0 stayed where the potentials put them, and those tagged 2 moved as one body. The undoped stacks' and crystalline oxides' values were calculated beforehand in the DFT code, with the same PAW files. A threshold shift is the vacuum step of a blank, which is the same stack with a layer of HfO₂, less this stack's. The blank's layer has as many cations as this one. What HSE06 adds to the blank is taken from a blank with eight. No cell was tested for whether bonds still join the silica to the hafnia.", "check_against_measurements": "At this dose the method failed its check. With La, Al and Y, mean shifts from the blank were 0.37 V off, where predicting no shift gives 0.29, though the three came out in the measured order. From the stack with no layer, which wasn't the check's zero, they were 0.20 V off. The measured values were interpolated or scaled from other doses, and the other elements and quantities are unchecked at this one. No measured shift was compared for B. Measured with Sc alone, in other stacks: −0.05 V for a whole film of its oxide, with fixed charge taken out (Adachi et al., ECS Transactions 11(4), 157, 2007).", "limits": "There is no silicon channel, gate metal or fixed charge, and the layer was put at the interface by hand. The potentials have no explicit long-range electrostatics. PET-MAD's energies favour large dipoles more than r²SCAN's do, so it probably exaggerates differences between layers. The slab's free faces can set its gap. The melt's height is fixed by an assumed volume for each oxide, which the added thickness mostly repeats.", "note": "This is one small glass. Its step scatters from glass to glass by 0.6 to 1.2 V, depending on the layer, so only the mean of many is a prediction. A state's shares are as the DFT code divides it among the atoms, and another division would give other shares.", "zero_of_the_shifts": "The blank only adds HfO₂ to HfO₂, which should shift nothing, yet its vacuum step lies 0.41 ± 0.05 V from that of the stack with no layer, for an unknown cause. So the zero of these shifts is unsure by about that much, and those from the blank were mostly more negative than the measured ones. This layer's mean shift is negative from the blank and positive from the stack with no layer, so the calculation doesn't show which way it moves a threshold.", "threshold_shift_of_all_cells_V": {"mean": -0.246, "standard_error": 0.081, "cells": 127, "mean_from_the_stack_with_no_layer": 0.161}, "r2SCAN": {"vacuum_step_hafnia_less_silica_eV": -1.28, "slab_gap_eV": 4.016, "highest_filled_state_shares": {"O": 0.94, "Si": 0.01, "Hf": 0.03, "Sc": 0.03, "B": 0.01}, "lowest_empty_state_shares": {"O": 0.4, "Si": 0.0, "Hf": 0.6, "Sc": 0.0, "B": 0.0}, "threshold_shift_V": -0.849, "largest_force_left_eV_per_angstrom": 0.088, "dopants": {"B": {"effective_coordination_number": 2.97, "oxygen_bond_angstrom": 1.371, "share_of_its_oxygens_on_Si": 0.47, "share_of_its_oxygens_on_Hf": 0.41}, "Sc": {"effective_coordination_number": 4.95, "oxygen_bond_angstrom": 2.082, "share_of_its_oxygens_on_Si": 0.48, "share_of_its_oxygens_on_Hf": 0.56}}, "Si_O_Si_bridges": 40, "oxygens_on_one_Si": 17, "O_O_bonds": 0}, "structure_from_the_learned_potentials": {"cell_angstrom": [10.5, 10.5, 30.0], "elements": "O Si O O O O O O O O O O O Si Si Si O O Si Si O O O O Si Si O Si Si O Si O Si O O O O Si O Si Si O O O Si O O O O O Si O O O O O O O Si O Si O Si O O Si Si Si Si O O O O Hf O O O Hf O O O Hf O O Hf O O Hf Hf O O Hf O O O O Hf O O O O Hf Hf O Hf O Hf Hf O Hf O O O Hf O O Hf O O Hf O O O Hf Hf O Hf O O O O Hf Hf O O Hf O O O O O Hf O O O O Sc B O O O O O O O O Sc O Sc O B O Sc Sc B O O O O B B B O Sc", "tags": "100110001110111100110010000011100110110001111101011010011110000111001100121121222111221122211111122121222221211212221121221121112212211221112221111111111111111111111111111111", "positions_angstrom": [[5.533, 0.138, 12.425], [8.002, 7.991, 6.164], [7.133, 3.147, 7.535], [7.797, 6.673, 9.674], [9.007, 5.0, 15.515], [8.863, 3.274, 5.627], [6.727, 7.056, 5.777], [1.797, 2.548, 8.614], [10.19, 9.072, 17.411], [1.798, 8.705, 16.272], [0.672, 9.544, 11.897], [3.029, 1.208, 6.7], [5.041, 10.405, 15.011], [4.434, 1.132, 11.796], [8.973, 0.804, 14.445], [2.484, 6.493, 12.647], [7.755, 9.486, 5.502], [6.931, 1.698, 5.278], [7.574, 4.66, 16.129], [0.441, 9.534, 10.309], [6.109, 5.636, 7.91], [7.339, 0.576, 7.638], [7.21, 1.777, 9.901], [2.779, 5.827, 8.516], [5.842, 5.8, 6.323], [6.678, 1.872, 8.405], [9.803, 2.257, 8.083], [6.895, 0.259, 6.08], [3.396, 9.459, 9.645], [0.26, 0.508, 9.71], [9.475, 2.542, 12.094], [10.271, 7.116, 8.295], [10.006, 3.238, 6.764], [1.81, 9.107, 9.535], [2.141, 3.152, 14.382], [5.298, 10.439, 6.082], [6.946, 4.293, 10.159], [6.768, 2.917, 10.962], [10.113, 4.796, 7.21], [2.876, 5.554, 6.916], [8.895, 7.682, 8.953], [5.252, 2.504, 11.374], [7.897, 2.938, 12.118], [3.684, 0.239, 10.639], [6.116, 10.1, 13.84], [0.714, 9.62, 14.244], [8.03, 8.326, 7.748], [10.204, 2.724, 10.648], [1.516, 6.285, 6.331], [6.49, 8.556, 13.735], [0.461, 9.656, 15.947], [4.183, 9.732, 8.247], [2.011, 3.382, 12.059], [0.881, 2.665, 6.115], [4.234, 6.1, 6.192], [9.559, 8.712, 10.024], [2.506, 6.188, 11.049], [3.998, 8.021, 10.019], [3.558, 6.458, 9.857], [3.01, 3.944, 6.722], [10.464, 6.344, 6.871], [6.355, 4.455, 5.508], [4.367, 0.51, 7.285], [9.247, 10.062, 15.474], [9.539, 1.138, 12.916], [6.496, 5.678, 9.472], [2.219, 2.569, 7.034], [7.271, 3.165, 5.922], [0.341, 2.037, 9.295], [5.036, 5.846, 10.165], [9.401, 7.14, 5.865], [5.075, 1.674, 8.188], [4.189, 9.964, 20.908], [9.196, 10.018, 24.294], [3.937, 7.267, 21.163], [9.194, 3.361, 19.699], [5.696, 8.554, 22.901], [9.38, 1.307, 20.396], [2.196, 0.777, 22.714], [2.197, 3.302, 22.902], [7.447, 0.811, 24.67], [5.642, 4.751, 20.684], [1.479, 6.736, 18.536], [7.521, 4.736, 21.144], [7.445, 7.436, 23.19], [3.944, 6.062, 24.662], [4.57, 3.21, 15.519], [2.668, 7.086, 16.911], [2.197, 10.019, 24.295], [3.947, 8.87, 24.722], [9.194, 0.772, 22.711], [5.245, 8.357, 20.07], [7.485, 1.619, 21.125], [0.173, 10.166, 20.319], [0.95, 4.669, 20.416], [4.268, 8.065, 18.313], [5.611, 1.077, 20.547], [3.946, 0.812, 24.666], [2.196, 8.552, 22.903], [7.177, 7.776, 20.965], [5.697, 6.028, 22.709], [2.283, 3.155, 20.169], [3.946, 2.187, 23.195], [9.196, 3.297, 22.906], [5.696, 4.771, 24.291], [7.443, 3.622, 24.721], [3.945, 7.438, 23.192], [2.207, 10.4, 20.774], [7.445, 8.87, 24.717], [5.764, 6.489, 17.423], [3.0, 2.96, 18.17], [0.448, 3.619, 24.721], [5.898, 2.991, 19.55], [5.697, 10.02, 24.294], [9.198, 8.549, 22.903], [0.444, 6.06, 24.671], [0.138, 8.368, 19.276], [7.354, 5.044, 17.722], [9.2, 6.021, 22.71], [2.204, 6.416, 20.467], [2.19, 6.026, 22.712], [3.947, 3.621, 24.72], [6.661, 0.414, 16.968], [9.404, 5.149, 20.707], [0.446, 7.432, 23.196], [8.926, 6.759, 19.558], [2.978, 3.886, 16.299], [3.903, 6.225, 13.313], [0.447, 8.868, 24.722], [7.446, 6.063, 24.662], [1.789, 5.567, 15.828], [2.196, 4.77, 24.294], [7.445, 2.184, 23.196], [0.706, 2.069, 21.075], [3.519, 4.723, 20.47], [0.447, 2.184, 23.195], [5.696, 3.304, 22.9], [0.371, 7.117, 21.102], [3.827, 2.105, 21.106], [2.386, 1.05, 19.158], [5.699, 0.778, 22.713], [9.196, 4.769, 24.294], [0.444, 0.809, 24.666], [4.562, 7.633, 15.911], [0.91, 0.72, 16.369], [8.608, 9.02, 19.543], [7.641, 2.966, 18.43], [1.048, 4.204, 12.574], [1.948, 7.944, 13.082], [6.104, 10.09, 19.364], [3.381, 1.642, 12.925], [7.304, 3.053, 16.283], [1.236, 5.458, 13.083], [6.428, 5.655, 15.488], [5.729, 6.258, 19.452], [10.277, 3.734, 12.931], [0.265, 4.419, 15.041], [0.852, 3.112, 16.534], [5.768, 1.72, 15.794], [4.098, 0.92, 17.419], [3.194, 1.552, 18.151], [3.967, 5.425, 17.257], [5.429, 6.972, 14.279], [5.145, 9.551, 16.98], [8.164, 7.832, 20.029], [7.324, 0.746, 14.24], [8.685, 1.143, 18.554], [9.717, 2.062, 15.256], [6.787, 8.233, 17.387], [0.344, 1.915, 16.095], [1.106, 9.033, 13.102], [2.562, 2.709, 13.17], [2.062, 8.614, 19.967], [8.157, 9.827, 17.622]]}, "structure_after_r2SCAN": {"cell_angstrom": [10.5, 10.5, 30.0], "elements": "O Si O O O O O O O O O O O Si Si Si O O Si Si O O O O Si Si O Si Si O Si O Si O O O O Si O Si Si O O O Si O O O O O Si O O O O O O O Si O Si O Si O O Si Si Si Si O O O O Hf O O O Hf O O O Hf O O Hf O O Hf Hf O O Hf O O O O Hf O O O O Hf Hf O Hf O Hf Hf O Hf O O O Hf O O Hf O O Hf O O O Hf Hf O Hf O O O O Hf Hf O O Hf O O O O O Hf O O O O Sc B O O O O O O O O Sc O Sc O B O Sc Sc B O O O O B B B O Sc", "tags": "100110001110111100110010000011100110110001111101011010011110000111001100121121222111221122211111122121222221211212221121221121112212211221112221111111111111111111111111111111", "positions_angstrom": [[5.652, 0.108, 12.364], [8.002, 7.991, 6.164], [7.133, 3.147, 7.535], [7.798, 6.678, 9.675], [9.151, 4.958, 15.46], [8.863, 3.274, 5.627], [6.727, 7.056, 5.777], [1.797, 2.548, 8.614], [10.331, 8.96, 17.346], [1.957, 8.657, 16.229], [0.731, 9.453, 11.879], [3.029, 1.208, 6.7], [5.192, 10.329, 14.936], [4.518, 1.093, 11.788], [9.115, 0.747, 14.406], [2.575, 6.445, 12.641], [7.755, 9.486, 5.502], [6.931, 1.698, 5.278], [7.719, 4.586, 16.051], [0.463, 9.526, 10.301], [6.109, 5.636, 7.91], [7.339, 0.576, 7.638], [7.238, 1.784, 9.89], [2.779, 5.827, 8.516], [5.842, 5.8, 6.323], [6.678, 1.872, 8.405], [9.803, 2.257, 8.083], [6.895, 0.259, 6.08], [3.415, 9.447, 9.646], [0.288, 0.522, 9.75], [9.54, 2.533, 12.085], [10.271, 7.116, 8.295], [10.006, 3.238, 6.764], [1.828, 9.117, 9.505], [2.256, 3.107, 14.364], [5.298, 10.439, 6.082], [6.975, 4.299, 10.176], [6.82, 2.914, 10.971], [10.113, 4.796, 7.21], [2.876, 5.554, 6.916], [8.895, 7.682, 8.953], [5.309, 2.49, 11.387], [7.959, 2.926, 12.12], [3.737, 0.208, 10.647], [6.262, 10.041, 13.759], [0.821, 9.591, 14.218], [8.03, 8.326, 7.748], [10.223, 2.76, 10.625], [1.516, 6.285, 6.331], [6.631, 8.498, 13.638], [0.603, 9.596, 15.926], [4.183, 9.732, 8.247], [2.088, 3.306, 12.044], [0.881, 2.665, 6.115], [4.234, 6.1, 6.192], [9.567, 8.728, 10.004], [2.538, 6.161, 11.041], [4.011, 8.005, 10.01], [3.577, 6.443, 9.847], [3.01, 3.944, 6.722], [10.464, 6.344, 6.871], [6.355, 4.455, 5.508], [4.367, 0.51, 7.285], [9.367, 10.01, 15.447], [9.648, 1.113, 12.868], [6.508, 5.67, 9.47], [2.219, 2.569, 7.034], [7.271, 3.165, 5.922], [0.347, 2.042, 9.293], [5.048, 5.825, 10.158], [9.401, 7.14, 5.865], [5.075, 1.674, 8.188], [4.345, 9.825, 20.844], [9.366, 9.836, 24.23], [4.117, 7.109, 21.092], [9.361, 3.227, 19.621], [5.866, 8.372, 22.836], [9.544, 1.183, 20.311], [2.366, 0.595, 22.65], [2.367, 3.12, 22.838], [7.617, 0.629, 24.605], [5.818, 4.67, 20.619], [1.635, 6.631, 18.467], [7.702, 4.592, 21.058], [7.615, 7.254, 23.126], [4.114, 5.88, 24.597], [4.712, 3.145, 15.47], [2.817, 7.019, 16.841], [2.366, 9.837, 24.231], [4.117, 8.688, 24.657], [9.364, 0.59, 22.647], [5.396, 8.241, 19.997], [7.653, 1.46, 21.058], [0.333, 10.044, 20.203], [1.123, 4.522, 20.336], [4.416, 7.971, 18.242], [5.775, 0.952, 20.48], [4.116, 0.63, 24.601], [2.366, 8.37, 22.839], [7.338, 7.638, 20.9], [5.867, 5.846, 22.644], [2.453, 3.015, 20.112], [4.116, 2.005, 23.13], [9.366, 3.115, 22.841], [5.866, 4.589, 24.226], [7.613, 3.44, 24.656], [4.115, 7.256, 23.128], [2.363, 10.265, 20.699], [7.615, 8.688, 24.653], [5.92, 6.401, 17.342], [3.164, 2.842, 18.109], [0.617, 3.437, 24.656], [6.075, 2.874, 19.496], [5.867, 9.838, 24.23], [9.368, 8.367, 22.838], [0.613, 5.878, 24.606], [0.291, 8.23, 19.206], [7.493, 4.952, 17.644], [9.37, 5.839, 22.645], [2.374, 6.275, 20.396], [2.36, 5.844, 22.647], [4.117, 3.439, 24.656], [6.799, 0.352, 16.913], [9.582, 5.027, 20.63], [0.616, 7.25, 23.131], [9.092, 6.632, 19.494], [3.135, 3.815, 16.27], [4.015, 6.18, 13.259], [0.617, 8.686, 24.658], [7.616, 5.881, 24.597], [1.941, 5.505, 15.783], [2.366, 4.588, 24.229], [7.615, 2.002, 23.131], [0.887, 1.91, 21.01], [3.694, 4.577, 20.398], [0.616, 2.002, 23.13], [5.866, 3.122, 22.836], [0.527, 6.949, 21.033], [3.985, 1.946, 21.045], [2.561, 0.913, 19.08], [5.869, 0.596, 22.649], [9.366, 4.587, 24.23], [0.614, 0.627, 24.602], [4.706, 7.56, 15.83], [1.04, 0.655, 16.365], [8.753, 8.888, 19.467], [7.804, 2.844, 18.35], [1.143, 4.144, 12.562], [2.03, 7.886, 13.089], [6.253, 9.976, 19.287], [3.472, 1.579, 12.926], [7.457, 2.976, 16.188], [1.356, 5.388, 13.084], [6.576, 5.585, 15.405], [5.898, 6.151, 19.364], [10.366, 3.702, 12.921], [0.416, 4.368, 15.024], [0.982, 3.051, 16.525], [5.907, 1.647, 15.724], [4.23, 0.816, 17.306], [3.343, 1.433, 18.069], [4.12, 5.356, 17.202], [5.574, 6.913, 14.2], [5.278, 9.475, 16.901], [8.324, 7.702, 19.964], [7.469, 0.673, 14.17], [8.84, 1.028, 18.48], [9.876, 1.994, 15.212], [6.921, 8.155, 17.298], [0.483, 1.853, 16.078], [1.192, 8.974, 13.085], [2.657, 2.65, 13.154], [2.212, 8.465, 19.937], [8.291, 9.73, 17.55]]}, "run_times": ["melt and quench of 2 cells with the learned potential PET-MAD, 64 runs (174 atoms): 3,039 to 5,379 s each on 4 vCPUs (AMD EPYC).", "r²SCAN relaxation, 127 runs (174 atoms): 98 to 826 s each on 16 vCPUs (AMD EPYC, Intel Xeon).", "HSE06 single point, 4 runs (174 atoms): 584 to 919 s each on 16 vCPUs (AMD EPYC, Intel Xeon)."]}